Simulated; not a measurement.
{"formula": "Zr2IrGa", "space_group": "P2_1/m", "property": "Mössbauer parameters", "of": {"nucleus": "193Ir"}, "method": {"name": "r²SCAN", "program": "dft", "known_error": "These runs use's own PAW data, which differ from the ground state's."}, "notes": ["Spin–orbit coupling is left out, which can move the gradients at and beside Ir. In our tests it moved some heavy elements' by next to nothing, and Bi's in Bi₂Se₃ by over half."], "values": {"sites": {"Ir": {"isomer_shift_mm_per_s": 2.12, "quadrupole_splitting_mm_per_s": 4.07, "Vzz_1e21_V_per_m2": 26.4, "asymmetry": 0.04, "Vzz_axis": "along c"}}}, "structure": {"cell": {"a": 5.501, "b": 4.197, "c": 7.067, "beta": 110.38}, "sites": [["Zr", "2e", 0.2012, 0.25, 0.4376], ["Zr", "2e", 0.2316, 0.25, 0.9155], ["Ir", "2e", 0.6539, 0.25, 0.2918], ["Ga", "2e", 0.6798, 0.25, 0.7879]], "relaxed_in": "r²SCAN", "starting_structure": "a calculated one from the Alexandria database"}, "ground_state": {"method": "r²SCAN", "program": "dft", "energy_above_hull_meV_per_atom": 9, "magnetic_order": "none"}, "notes_on_the_results": {"notes": ["The parameters are for atoms at rest. Velocities are for the γ ray of 73 keV. The splitting has the sign of eQVzz, for the ground level's tabulated quadrupole moment Q of +751 mb (Stone, IAEA, INDC(NDS)-0833, 2021).", "By Löwdin's projections in the DFT code, Ir's d orbitals hold 7.91 electrons, and dxy + dx²−y² − (dxz + dyz)/2 − dz² is −0.04, with z along the axis of Vzz. These counts move charge from anions to cations, so they compare only between sites with like neighbours, and to about 0.03 electron. A positive imbalance makes Vzz more positive, but uneven p orbitals, which aren't counted, often outweigh it.", "The isomer shift is against Ir metal, from the density at the nucleus by a straight line that is fitted to the measured shifts of 7 sites. So few sites make the known error itself unsure, and five of them are complex ions, which we calculated in salts of our own choice."]}, "run_times": {"this_property": ["r²SCAN single point with electric field gradients (8 atoms, 2,600 k-points): 37 s on 16 vCPUs (Intel Xeon).", "r²SCAN single point with electric field gradients on a coarser k-mesh as a check (8 atoms, 1,248 k-points): 2.0 min on 4 vCPUs (Intel Xeon).", "r²SCAN single point (8 atoms, 560 k-points): 18 s on 16 vCPUs (AMD EPYC).", "Together these used 23 vCPU-minutes."]}}